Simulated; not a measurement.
{"formula": "Ca2Pd6Te", "space_group": "C2/m", "property": "electric field gradients and quadrupole couplings", "method": {"name": "r²SCAN", "program": "our DFT code", "known_error": "In our tests on 74 crystals, 83 quadrupole couplings of various elements lay typically 10% from the measured ones, and within 25% four times in five, though small ones can be far off."}, "notes": ["The gradients are for atoms at rest. Vzz is the tensor's principal value of largest size. A coupling is the size of eQVzz/h, for the isotope's tabulated quadrupole moment Q (Stone, IAEA, INDC(NDS)-0833, 2021). A site's number counts its element's sites in the structure's order.", "Spin–orbit coupling is left out, which can move the gradients at and beside Te. In our tests it moved some heavy elements' by next to nothing, and Bi's in Bi₂Se₃ by over half."], "caution": "Some of these results are doubtful; see the notes after them.", "values": {"sites": {"Ca": {"Vzz_1e21_V_per_m2": 0.84, "asymmetry": 0.06, "Vzz_axis": "at 87° to its shortest bond (to Pd)", "isotope": "43Ca", "quadrupole_coupling_size_MHz": 0.83, "highest_NQR_line_MHz": 0.178}, "Pd1": {"Vzz_1e21_V_per_m2": -5.68, "asymmetry": 0.68, "isotope": "105Pd", "quadrupole_coupling_size_MHz": 90.7, "highest_NQR_line_MHz": 25.3}, "Pd2": {"Vzz_1e21_V_per_m2": -7.12, "asymmetry": 0.73, "isotope": "105Pd", "quadrupole_coupling_size_MHz": 114, "highest_NQR_line_MHz": 31.4}, "Te": {"Vzz_1e21_V_per_m2": -3.43, "asymmetry": 0.37}}}, "structure": {"cell": {"a": 9.947, "b": 5.675, "c": 6.311, "beta": 104.08}, "sites": [["Ca", "4i", 0.3614, 0, 0.1678], ["Pd", "4i", 0.1191, 0, 0.6796], ["Pd", "8j", 0.1422, 0.2593, 0.321], ["Te", "2a", 0, 0, 0]], "relaxed_in": "r²SCAN", "starting_structure": "a calculated one from the Alexandria database"}, "ground_state": {"method": "r²SCAN", "program": "our DFT code", "energy_above_hull_meV_per_atom": 79, "magnetic_order": "none"}, "notes_on_the_results": {"notes": ["The gradient at Pd1 and Pd2 is what is left of large parts that cancel. In our repeats of gradients over 0.3 × 10²¹ V/m² that passed our other checks, our DFT code's and VASP's sizes differed by over a quarter at 3 of 36 sites of Pd and 12 of 55 of Pt.", "At Pd1, Pd2 and Te, a coarser mesh of k-points may change the gradient by up to a quarter, or by 0.04 × 10²¹ V/m² where it is small."]}, "run_times": {"this_property": ["Our DFT code, r²SCAN single point with electric field gradients, 2 runs (9 atoms): 20 s (1,089 k-points) and 48 s (2,475 k-points) on 16 vCPUs (AMD EPYC)."]}}